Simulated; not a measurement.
{"step": "O–H → H on another O, sought towards the channel's middle, in a cell of charge +1", "site": "one of the stack's own O atoms", "place": "0.1 Å into the amorphous HfO₂ from interface 2, amorphous In₃GaZn₂O₈ over amorphous HfO₂", "stack": "amorphous HfO₂ on amorphous In₃GaZn₂O₈", "series": ["a proton's hop in amorphous HfO₂, towards the channel's middle, in a stack of amorphous HfO₂ on amorphous In₃GaZn₂O₈, by its depth at interface 2, amorphous In₃GaZn₂O₈ over amorphous HfO₂"], "model": "The clean cell has 260 atoms and is 11.0 × 11.0 Å in the plane. It repeats 14 Å of amorphous In₃GaZn₂O₈ and 12 Å of amorphous HfO₂, with no vacuum. The periodic stack has 14 Å of amorphous In₃GaZn₂O₈ and 12 Å of amorphous HfO₂, with two abrupt interfaces and no hydrogen. Both glasses were melted and quenched together, with walls to keep their cations from mixing, on the learned potential NEP89, and then annealed on the learned potential PET-MAD, while a restraint kept the layers from polarising along the normal. This one was chosen from 8 that r²SCAN relaxed, by their energies, gaps, built-in fields and odd coordinations. It was quenched as InGaZnO₄, and In then replaced half of the Ga, evenly in depth and on the sites with more neighbours. r²SCAN aged it by keeping whichever of 812 local disturbances lowered it, and relaxed its atoms and its period at a fixed area. The glass rearranged on that replacement, with atoms moving by up to 2.3 Å, so a site may have other neighbours than in the InGaZnO₄ stack. The disorder of so small a cell leaves a built-in field of about 0.4 V/nm in the amorphous In₃GaZn₂O₈, in r²SCAN. It is one model of many possible local structures.", "method": "Plane-wave PAW DFT in our DFT code, with waves that fade out about a cutoff of 510 eV and end at 561, the one k-point (¼, ¼, ¼) and 0.01 eV of Gaussian smearing. A model of springs sketched routes for this step, with its possible partners and the sides from which they meet. A learned potential followed those, and proposed 2 routes. The meta-GGA r²SCAN took a single point at each one's top, and relaxed the ends of the lowest 1, with all atoms free in a fixed lattice. It ran a climbing-image nudged elastic band of five inner images on 1 of them. The screened hybrid HSE06 then relaxed that route's ends and band again. The values in the double range-separated hybrid HISS are single points on HSE06's structures. A charge's periodic images are removed by this study's own solution of Komsa and Pasquarello's model for layered dielectrics. A band edge is the bulk's in the same functional, lined up by the potential in its layer. Every functional's start, top and end were solved with a search for lower electronic states. This is one step at one site of one model, and another mechanism can be lower. The energies have no vibrations, tunnelling or temperature.", "known_errors": "Against 10 measured activation energies of H₂'s reaction with dangling bonds and of the H's loss, with zero-point terms, HSE06 was 0.35 eV off on average (16% of their size). That missed our marks, but beat predicting no change between like cases. The others' mean misses were: HISS 0.36 eV (17%), r²SCAN 0.39 eV (18%). At the Si and Ge of a channel, its barriers counted from H₂ in the gas were on average 0.33 eV too low (21%), and its energies to free an H atom 0.48 eV too high (18%). Some of the measured barriers count from H₂ dissolved in the oxide, which could move that first error by 0.1 eV (6%) either way. Those are all in Si, SiGe, SiC or SiO₂, and no other material's, passivant's or step's energy was checked. In 162 cases drawn at random, a wider search from another seed found a top over 0.1 eV lower in r²SCAN for 11, by up to 1.05 eV (65% of its barrier). In 124 cases, VASP's r²SCAN barrier on the same structures differed by 0.01 eV on average (0.9%).", "notes": ["In HSE06 the program warned that an end may lie above its minimum, which would make the barrier from it too low.", "In HSE06 and r²SCAN an atom over 5 Å away moves by over 0.4 Å between the ends, so the energies may include a change in the stack itself."], "conventions": "The reaction energy is the end's less the start's. Each is this route's own local minimum, with the reactants or the products side by side, and their lowest form can lie well under it. Atoms keep their numbers in the clean stack, but for added ones and the site's own H, which follow those, and z runs across the layers. Each near atom is given in one periodic image, so a bond may cross the cell's edge. An IAO charge is an atom's charge in our DFT code's intrinsic atomic orbitals. This thin cell's gap is wider than the bulk's, so it can hold a carrier on atoms that it would leave in a thick layer.", "bonds_in_HSE06": {"broken": ["Zn44–O230", "Zn53–O67", "O99–Hf162", "O186–H261"], "formed": ["Zn53–O99", "O230–H261"]}, "barrier_eV": {"HSE06": 0.3, "HISS": 0.24, "r²SCAN": 0.35}, "reverse_barrier_eV": {"HSE06": 0.85, "HISS": 0.88, "r²SCAN": 0.91}, "reaction_energy_eV": {"HSE06": -0.55, "HISS": -0.64, "r²SCAN": -0.55}, "agreement_of_the_functionals": {"spread_of_the_barrier": "0.11 eV, or 37% of HSE06's barrier", "all_give_the_reaction_energy_one_sign": true}, "paths": {"HSE06": {"distance_along_it_angstrom": [0.0, 0.76, 1.36, 2.08, 2.84, 3.56, 4.36], "uncorrected_energy_eV": [0.0, -0.01, 0.14, 0.3, -0.03, -0.35, -0.55], "lengths_angstrom": {"Zn44–O230": [2.13, 2.2, 2.34, 2.55, 2.72, 2.88, 2.78], "Zn53–O67": [2.09, 2.37, 2.43, 2.45, 2.48, 2.5, 2.49], "Zn53–O99": [2.72, 2.22, 2.15, 2.11, 2.08, 2.06, 2.07], "O99–Hf162": [2.55, 3.07, 3.18, 3.21, 3.24, 3.28, 3.23], "O186–H261": [0.97, 0.97, 0.96, 1.0, 1.52, 2.08, 2.63], "O230–H261": [2.59, 2.57, 2.11, 1.5, 0.99, 0.95, 0.96]}}, "r²SCAN": {"distance_along_it_angstrom": [0.0, 0.76, 1.34, 2.01, 2.73, 3.61, 4.34], "uncorrected_energy_eV": [0.0, 0.03, 0.19, 0.35, 0.05, -0.4, -0.56], "lengths_angstrom": {"Zn44–O230": [2.12, 2.19, 2.33, 2.53, 2.68, 2.86, 2.77], "Zn53–O67": [2.09, 2.35, 2.42, 2.45, 2.47, 2.5, 2.48], "Zn53–O99": [2.73, 2.24, 2.16, 2.12, 2.1, 2.07, 2.08], "O99–Hf162": [2.48, 2.96, 3.08, 3.11, 3.13, 3.19, 3.13], "O186–H261": [0.97, 0.97, 0.96, 1.01, 1.49, 2.18, 2.66], "O230–H261": [2.6, 2.54, 2.08, 1.52, 1.01, 0.96, 0.97]}}}, "hydrogen's_vibrations_in_r²SCAN": {"moving_atoms_with_all_others_held": ["H261"], "harmonic_modes_per_cm": {"start": [618, 1022, 3450], "top": [673, 1326, 2744], "end": [771, 841, 3531]}, "note": "The top's unstable mode needs atoms that are held here, so it isn't among these, and the top's zero-point term keeps a mode too many.", "zero_point_energy_to_add_eV": {"barrier": {"H": -0.021, "D": -0.015}, "reverse_barrier": {"H": -0.025, "D": -0.017}, "reaction_energy": {"H": 0.003, "D": 0.002}}}, "rates": {"about": "Estimates as (kT/h) exp(−barrier/kT), with any zero-point term above, and with no entropy or tunnelling. They are for atoms that already lie as at that end, so the supply of a reactant isn't in them. A barrier under 0.15 eV has none, nor has a path with no top between its ends, or an end that is held or that lies over a dip. The isotope ratio is from the harmonic partition functions of the modes above. An error of 0.1 eV is a factor of 18 at 125 °C, and of 6 at 400 °C.", "forward at 125 °C": {"log10_per_second": {"HSE06": 9.4, "HISS": 10.1, "r²SCAN": 8.8}, "spread_in_decades": 1.3, "rate_over_that_with_D_for_every_moving_H": 1.2}, "forward at 400 °C": {"log10_per_second": {"HSE06": 11.1, "HISS": 11.5, "r²SCAN": 10.7}, "spread_in_decades": 0.8, "rate_over_that_with_D_for_every_moving_H": 1.2}, "reverse at 125 °C": {"log10_per_second": {"HSE06": 2.5, "HISS": 2.1, "r²SCAN": 1.7}, "spread_in_decades": 0.8, "rate_over_that_with_D_for_every_moving_H": 1.3}, "reverse at 400 °C": {"log10_per_second": {"HSE06": 7.0, "HISS": 6.7, "r²SCAN": 6.5}, "spread_in_decades": 0.5, "rate_over_that_with_D_for_every_moving_H": 1.2}}, "electrons_in_HSE06": {"gap of amorphous In₃GaZn₂O₈, eV": 2.26, "start": {"iao_charges": {"H261": 0.35, "O186": -0.83, "O230": -1.03}}, "top": {"iao_charges": {"H261": 0.32, "O186": -0.84, "O230": -0.98}}, "end": {"iao_charges": {"H261": 0.36, "O186": -0.92, "O230": -0.84}}}, "ends_in_HSE06": {"start": [{"atom": "H261", "bonds_angstrom": {"O186": 0.969}}, {"atom": "O186", "bonds_angstrom": {"H261": 0.969, "Zn44": 2.143, "Hf169": 2.208, "Hf155": 2.232}, "bond_angles_degrees": [84.7, 93.9, 99.0, 100.6, 125.4, 135.2]}, {"atom": "O230", "bonds_angstrom": {"Zn50": 1.956, "Hf155": 2.108, "Zn44": 2.128, "In32": 2.256}, "bond_angles_degrees": [96.7, 97.0, 101.4, 103.5, 107.2, 142.9]}], "end": [{"atom": "H261", "bonds_angstrom": {"O230": 0.964}}, {"atom": "O186", "bonds_angstrom": {"Zn44": 1.944, "Hf155": 2.07, "Hf169": 2.099}, "bond_angles_degrees": [108.9, 116.6, 129.9]}, {"atom": "O230", "bonds_angstrom": {"H261": 0.964, "Zn50": 1.994, "Hf155": 2.251, "In32": 2.285}, "bond_angles_degrees": [96.2, 100.6, 101.6, 109.3, 113.8, 129.0]}]}, "near_atoms_in_HSE06_angstrom": {"start": {"H261": [-0.96, -0.04, -0.47], "O186": [-0.26, -0.6, -0.84], "O230": [1.16, 0.77, 0.78], "Zn44": [0.68, -1.29, 0.95], "Hf155": [1.09, 1.12, -1.3], "In35": [-1.61, 0.71, 1.55], "O238": [-1.26, 2.0, -0.08], "O134": [-0.95, -1.19, 2.11], "O62": [-2.74, -0.6, 0.03], "Hf169": [-1.91, -1.61, -1.89], "O231": [2.62, -1.47, 0.95], "Zn50": [0.94, 2.51, 1.66], "O189": [0.96, -0.17, -3.07], "O192": [3.04, 0.33, -1.11], "O103": [-0.54, 1.91, 2.94], "In32": [3.38, 0.57, 1.13], "O244": [-2.5, 0.32, -2.49], "O125": [1.63, 3.12, -0.65], "Hf149": [-2.17, 2.26, -2.08], "O67": [2.05, -2.47, -1.81], "O94": [-0.53, -3.11, -2.38], "O70": [2.95, 2.56, 1.82], "Zn53": [0.67, -3.82, -1.01], "O77": [0.96, -0.73, 4.12], "Hf162": [1.06, 4.01, -2.52], "O99": [-0.89, 4.95, -1.18]}, "top, those over 0.1 Å from the start": {"H261": [0.0, 0.0, 0.0], "O186": [-0.14, -0.6, -0.79], "O230": [1.03, 0.85, 0.69], "Zn44": [0.6, -1.65, 0.93], "Hf155": [1.14, 1.13, -1.4], "In35": [-1.62, 0.73, 1.44], "O238": [-1.36, 2.17, -0.07], "Hf169": [-1.84, -1.48, -1.8], "O125": [1.71, 3.13, -0.76], "O67": [2.13, -2.57, -1.86], "O94": [-0.51, -3.0, -2.33], "Zn53": [0.45, -4.16, -1.04], "Hf162": [1.25, 3.91, -2.7], "O99": [-1.03, 5.34, -0.93]}, "end, those over 0.1 Å from the start": {"H261": [0.93, 0.15, 1.53], "O186": [-0.26, -0.52, -0.73], "O230": [1.19, 0.88, 0.95], "Zn44": [0.48, -1.78, 0.56], "Hf155": [0.97, 1.05, -1.29], "In35": [-1.55, 0.66, 1.29], "O238": [-1.19, 2.12, -0.15], "O134": [-0.89, -1.23, 2.02], "O62": [-2.86, -0.58, 0.04], "Hf169": [-1.82, -1.46, -1.77], "O231": [2.44, -1.5, 0.89], "Zn50": [0.98, 2.61, 1.91], "O103": [-0.56, 1.79, 2.9], "O67": [2.08, -2.58, -1.84], "Zn53": [0.42, -4.28, -1.08], "Hf162": [1.24, 3.83, -2.69], "O99": [-1.06, 5.29, -0.95]}}, "run_times": ["r²SCAN relaxation in our DFT code (260 atoms): 135 s on 16 vCPUs (AMD EPYC).", "r²SCAN single point with a search for lower states in our DFT code, 4 runs (260 to 261 atoms): 209 to 311 s each on 32 vCPUs (AMD EPYC).", "sketches of the reaction's routes from a model of springs: 5 s on 2 vCPUs (AMD EPYC).", "searches for saddles and their ends with a learned potential, and not DFT (261 atoms): 20 s on one shared H100.", "r²SCAN single point in our DFT code, 2 runs (261 atoms): 89 to 153 s each on 16 vCPUs (AMD EPYC).", "r²SCAN relaxation of a reaction's end in our DFT code, 2 runs (261 atoms): 315 to 353 s each on 16 vCPUs (AMD EPYC).", "r²SCAN elastic band in our DFT code (261 atoms): 822 s on 32 vCPUs (AMD EPYC).", "HSE06 relaxation in our DFT code (260 atoms): 35 s on one H200.", "HSE06 single point with a search for lower states in our DFT code (260 atoms): 1,199 s on 32 vCPUs (AMD EPYC).", "HSE06 relaxation of a reaction's end in our DFT code, 2 runs (261 atoms): 21 to 31 s each on one H200.", "HSE06 elastic band in our DFT code (261 atoms): 120 s on one H100.", "HSE06 single point with a search for lower states in our DFT code, 3 runs (261 atoms): 63 to 65 s each on one H100.", "HISS single point with a search for lower states in our DFT code, 2 runs (261 atoms): 90 to 94 s each on one H100.", "HISS single point with a search for lower states in our DFT code (260 atoms): 1,479 s on 32 vCPUs (AMD EPYC).", "HISS single point with a search for lower states in our DFT code (261 atoms): 143 s on one H200.", "r²SCAN displacements of hydrogen in our DFT code, 3 runs (261 atoms): 288 to 387 s each on 16 vCPUs (AMD EPYC)."]}